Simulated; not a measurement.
{"formula": "LiCrW2O8", "space_group": "C2/c", "property": "orbital make-up of the electronic states", "method": {"name": "r²SCAN+U (U = 1 eV on Cr and 3 eV on W), with Löwdin's projections of the states", "program": "our DFT code", "known_error": "In our tests on eleven compounds of Cr to Ni, VASP's U, which acts on other orbitals than our DFT code's, gave the d states 1 to 9 points more of the valence edge, in one made the lowest empty state another band's, and moved the d states' centre up by up to 0.4 eV and the anion's p down by up to 0.6 in the five where those were compared, while another choice of orbitals often changes a share by 10 to 60% of itself."}, "notes": ["Our DFT code projects the states on free atoms' orbitals, made orthogonal by Löwdin's method, and our own script averages over energy, so counts and shares are approximate.", "A shell's centre is the mean energy of the middle 80% of its filled states, over all its element's atoms, and its marks are the means around their 10% and 90% points. Its count includes its share of the bonds, so a formally empty shell has one too.", "What a shell has below the lowest energy that is counted, as in the 2s bands of N, O and F, is left out, so its count can be short.", "Energies are from the valence-band top, and states are counted down to −12 eV. A shell may have gaps between its marks, so its centre is a mean and needn't be a level. Weight in a distant band can pull a mark far out, and the centre too.", "The U lowers the filled states of the shell that it acts on and raises the empty ones, so these figures depend on its size.", "The shares of the highest filled and the lowest empty state are means over any states that are degenerate with them. Those within 0.3 eV can differ, since a flatter band nearby can outweigh that state.", "The rest of the states lies in shells that aren't named, such as most elements' outer s, or in no orbital, as between the atoms. Most metals' empty p shells aren't projected on, so their neighbours' counts and shares take in part of that weight.", "These states are calculated without spin–orbit coupling, which would split W 5d.", "The remaining notes are on the crystal's structure and ground state.", "In our tests on oxides, the gap in r²SCAN with a U missed measured ones by 0.5 eV on average, and was about as often too wide as too narrow.", "r²SCAN+U can choose the wrong magnetic order, or give one to a crystal that really has none."], "values": {"filled_shells": {"Cr 3d": {"electrons_per_atom": 4.0, "centre_eV": -2.15, "lower_mark_eV": -5.4, "upper_mark_eV": -0.2}, "W 5d": {"electrons_per_atom": 3.0, "centre_eV": -4.82, "lower_mark_eV": -6.2, "upper_mark_eV": -2.4}, "O 2p": {"electrons_per_atom": 4.9, "centre_eV": -3.23, "lower_mark_eV": -5.8, "upper_mark_eV": -1.2}}, "shares_within_0.3_eV_of_the_valence_band_top_percent": {"Cr 3d": 49, "O 2p": 46, "W 5d": 3, "the rest": 3}, "shares_within_0.3_eV_of_the_conduction_band_bottom_percent": {"W 5d": 43, "Cr 3d": 34, "O 2p": 15, "the rest": 8}, "shares_of_the_highest_filled_state_percent": {"O 2p": 49, "Cr 3d": 46, "W 5d": 2, "the rest": 2}, "shares_of_the_lowest_empty_state_percent": {"W 5d": 46, "Cr 3d": 34, "O 2p": 12, "the rest": 7}}, "structure": {"cell": {"a": 9.236, "b": 11.37, "c": 4.888, "beta": 90.41}, "sites": [["Li", "4e", 0, 0.1541, 0.25], ["Cr", "4e", 0, 0.6749, 0.25], ["W", "8f", 0.2494, 0.4086, 0.2597], ["O", "8f", 0.1183, 0.3187, 0.085], ["O", "8f", 0.1228, 0.1955, 0.6048], ["O", "8f", 0.135, 0.4399, 0.5815], ["O", "8f", 0.1465, 0.0476, 0.051]], "relaxed_in": "r²SCAN+U (U = 1 eV on Cr and 3 eV on W)", "starting_structure": "a calculated one from the Materials Project"}, "ground_state": {"method": "r²SCAN+U", "program": "our DFT code", "energy_above_hull_meV_per_atom": 0, "magnetic_order": "antiferromagnetic"}, "run_times": {"this_property": ["Our DFT code, r²SCAN+U single point with density of states (24 atoms, 80 k-points, 768-point k-mesh for the density of states, spin-polarised): 2.5 min on 16 vCPUs (AMD EPYC)."]}}